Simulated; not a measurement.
{"formula": "SrRhTeO6", "space_group": "P-31c", "property": "a calculation that gave no result", "of": {"calculation": "the phonons' Boltzmann equation", "settings": {"functional": "r2SCAN", "temperature": 300, "grain": 100}}, "method": {"name": "the phonons' Boltzmann equation, for the crystal as relaxed in r²SCAN", "program": "dft"}, "notes": ["The remaining notes are on the crystal's structure and ground state.", "The magnetic orders were compared without spin–orbit coupling, which is strong on Rh, and can change which is lowest.", "r²SCAN can choose the wrong magnetic order, or give one to a crystal that really has none."], "caution": "Some of these results are doubtful; see the notes after them.", "structure": {"cell": {"a": 5.209, "c": 10.8}, "sites": [["Sr", "2b", 0, 0, 0], ["Rh", "2c", "1/3", "2/3", 0.25], ["Te", "2d", "2/3", "1/3", 0.25], ["O", "12i", 0.0073, 0.3778, 0.6494]], "relaxed_in": "r²SCAN", "starting_structure": "a calculated one from the Alexandria database"}, "ground_state": {"method": "r²SCAN", "program": "dft", "energy_above_hull_meV_per_atom": 9, "magnetic_order": "ferromagnetic", "kind_of_order_is_decided_in_this_method": false}, "notes_on_the_results": {"notes": ["The conductivity isn't settled, since the fitted force constants miss the cubic forces by 33.6%, where the limit is 25%. That is a failure of the fit, which in a magnet or a metal can come of the electrons changing their state as the atoms move.", "The remaining notes are on the crystal's structure and ground state.", "The magnetic order is undecided, since the lowest states are too close to rank with confidence.", "The gap depends on the order: in r²SCAN and on the same k-points, another state, with opposed spins and no net moment, has a gap that is 0.10 eV wider.", "A distortion to a lower symmetry strains the crystal by up to 1.5% and shifts atoms by up to 0.04 Å, which is averaged out in the structure that is given.", "Without a U, the gap in r²SCAN of a compound with moments on an open d shell can be several times too narrow."]}, "run_times": {"this_calculation": ["Drawing of randomly displaced supercells: 2 s on 4 vCPUs (AMD EPYC).", "r²SCAN single point, 82 runs (spin-polarised): from 36 s (54 atoms, 18 k-points) to 7.8 min (90 atoms, 30 k-points) on 16 vCPUs, summing to 2.9 h.", "PBEsol+U single point, 4 runs (18 atoms, spin-polarised): from 12 s (24 k-points, light settings) to 22 s (42 k-points) on 4 vCPUs (AMD EPYC), summing to 68 s.", "PBEsol+U single point (18 atoms, 192 k-points, spin-polarised): 17 s on 16 vCPUs (AMD EPYC).", "PBEsol+U search for the lowest filling of the orbitals, 2 runs (18 atoms, 12 k-points, spin-polarised, light settings): 11 to 86 s each on 4 vCPUs (AMD EPYC).", "PBEsol+U relaxation, 2 runs (18 atoms, spin-polarised): 14 s (147 k-points, 2 steps) and 27 s (75 k-points, 10 steps) on 16 vCPUs (AMD EPYC).", "PBEsol+U single point with band energies, 2 runs (18 atoms, 147 k-points, spin-polarised): 14 s (bands at 10 k-points) and 29 s (bands at 153 k-points) on 16 vCPUs (AMD EPYC).", "PBEsol+U DFPT permittivity and Born charges with their ground state (18 atoms, 147 k-points, further k-points of its own for the field's response, spin-polarised): 2.0 min on 16 vCPUs (AMD EPYC).", "phono3py, harmonic phonons, after a fit of force constants to given forces (18 atoms, 405 q-points): 60 s on 16 vCPUs (AMD EPYC).", "Together these used 48 vCPU-hours."]}}